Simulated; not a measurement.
{"series": "On amorphous HfO₂ with 6.7 F per nm², MCl₄ hands one Cl to one Hf atom, and leaves with one of the surface's halogen atoms", "what_changes": "the central atom M", "about": "These values are gathered from the members' own records, and the series may have further members that aren't given here. A pair of members is compared in the methods that have both. The methods disagree on it if two put it in opposite orders, each by more than any stated margin, and it's otherwise too close to tell if one is within that margin. Signs are counted likewise. A percentage is null where the mean size is within the margin. Agreement between methods doesn't show that they're right.", "quantities": [{"quantity": "the barrier from the lowest earlier minimum on the surface to the saddle, in eV", "methods_and_checks": ["A model of a step in thermal atomic layer etching. Materials and reagents are varied systematically, so this pair needn't be a known or workable etch. A star marks what is bound to the surface. Each gas is the one written molecule, though some would condense or form dimers, as those of Al and Ga do strongly. Plane-wave PAW DFT on slabs in the DFT code, with no zero-point terms. A learned potential proposed the structures, r²SCAN+rVV10 converged them, and any other method is a single point on those. This sort missed our check against the temperatures at which chlorosilanes begin to exchange Cl for F on fluoride powders, which tests only an order. Over 14 cases, the path's highest point over the free reagent in r²SCAN+rVV10 put 16 of 22 like pairs (73%) in the measured order, where the mark was 75% and chance gives 50%. No other reagent or sort of surface was tested. Si(CH₃)₄, which doesn't react, lay above SiCl₄ on 5 of the 5 fluorides that have both values, where the mark was 5 of 6. No single step's measured barrier was found. RPBE has no dispersion term, so can put a state that dispersion binds, as it does a large adsorbed molecule, far too high. The methods' agreement is therefore also counted without it. A search with twice the effort and another seed led DFT to a highest saddle or a product over 0.1 eV lower in 8 of 28 repeated cases (by up to 1.19 eV), and to another sort of outcome in 3. On bare oxides alone, it found a lower one in 4 of 7. "], "members": [{"member": "C", "note": "F* + CCl₄ → Cl* + CFCl₃. C goes to a terminal F of the same Hf atom. On its way CCl₃ is held as a cation, with a Bader charge of +0.8. The whole face can rebuild to a lower form. The gap all but closes on the way. Its path's highest saddle is another motion's."}, {"member": "Ge", "note": "F* + GeCl₄ → Cl* + GeFCl₃. Ge goes to a terminal F of the same Hf atom. In r²SCAN+rVV10 this path's own products lie 0.3 eV above the saddle. The whole face can rebuild to a lower form. Its starting surface lies 0.2 eV above its lowest form. Its own record lists a doubt. It counts from the gas bound at another site.", "r²SCAN+rVV10": 0.79, "HSE06-D3(BJ)": 0.88, "rev-vdW-DF2": 0.79, "RPBE": 0.65, "ωB97M-V": 0.82}, {"member": "Si", "note": "F* + SiCl₄ → Cl* + SiFCl₃. Si goes to a terminal F of the same Hf atom. The whole face can rebuild to a lower form. Its starting surface lies 0.2 eV above its lowest form. Its own record lists a doubt. It counts from the gas bound at another site.", "r²SCAN+rVV10": 0.88, "HSE06-D3(BJ)": 1.05, "rev-vdW-DF2": 0.9, "RPBE": 0.73, "ωB97M-V": 0.95}, {"member": "Sn", "note": "F* + SnCl₄ → Cl* + SnFCl₃. Sn goes to a terminal F of the same Hf atom. The Sn–F bond is already made at the path's start, and its forming may have a barrier. In r²SCAN+rVV10 this path's own products lie 1.0 eV above the saddle. No path was converged up to one of its minima, so a higher saddle may lie there. The whole face can rebuild to a lower form. Its starting surface lies 0.2 eV above its lowest form. Its own record lists a doubt. It counts from the gas bound at another site. In the adsorbed complex one of the surface's F atoms, F82, has also moved 2.9 Å and left Hf64 for the Sn. Cl99 bridges Hf64 and Hf74 in its place, with its Sn–Cl bond 12% longer than in the gas. ", "r²SCAN+rVV10": 1.04, "HSE06-D3(BJ)": 1.1, "rev-vdW-DF2": 0.9, "RPBE": 0.57, "ωB97M-V": 0.98}, {"member": "Ti", "note": "No reliable value was found."}], "agreement": {"margin": 0.03, "all methods but RPBE": {"on_each_member's_sign": {"agree": 3, "disagree": 0}, "on_each_pair's_order": {"agree": 2, "disagree": 0, "too_close_to_tell": 1}}, "all methods": {"on_each_member's_sign": {"agree": 3, "disagree": 0}, "on_each_pair's_order": {"agree": 1, "disagree": 2}}, "HSE06-D3(BJ) against r²SCAN+rVV10": {"on_each_member's_sign": {"agree": 3, "disagree": 0}, "on_each_pair's_order": {"agree": 3, "disagree": 0}, "mean_difference": 0.107, "mean_absolute_difference_as_percent_of_the_mean_size": 11.8, "mean_absolute_difference_in_changes_between_members_as_percent_of_their_mean_size": 44.0}, "rev-vdW-DF2 against r²SCAN+rVV10": {"on_each_member's_sign": {"agree": 3, "disagree": 0}, "on_each_pair's_order": {"agree": 2, "disagree": 0, "too_close_to_tell": 1}, "mean_difference": -0.04, "mean_absolute_difference_as_percent_of_the_mean_size": 5.9, "mean_absolute_difference_in_changes_between_members_as_percent_of_their_mean_size": 64.0}, "ωB97M-V against r²SCAN+rVV10": {"on_each_member's_sign": {"agree": 3, "disagree": 0}, "on_each_pair's_order": {"agree": 2, "disagree": 0, "too_close_to_tell": 1}, "mean_difference": 0.0133, "mean_absolute_difference_as_percent_of_the_mean_size": 5.9, "mean_absolute_difference_in_changes_between_members_as_percent_of_their_mean_size": 52.0}, "RPBE against r²SCAN+rVV10": {"on_each_member's_sign": {"agree": 3, "disagree": 0}, "on_each_pair's_order": {"agree": 1, "disagree": 2}, "mean_difference": -0.253, "mean_absolute_difference_as_percent_of_the_mean_size": 28.0, "mean_absolute_difference_in_changes_between_members_as_percent_of_their_mean_size": 132.0}}}, {"quantity": "the largest rise on the whole way from the reactants to the products, any desorption included, in eV", "methods_and_checks": ["A model of a step in thermal atomic layer etching. Materials and reagents are varied systematically, so this pair needn't be a known or workable etch. A star marks what is bound to the surface. Each gas is the one written molecule, though some would condense or form dimers, as those of Al and Ga do strongly. Plane-wave PAW DFT on slabs in the DFT code, with no zero-point terms. A learned potential proposed the structures, r²SCAN+rVV10 converged them, and any other method is a single point on those. This sort missed our check against the temperatures at which chlorosilanes begin to exchange Cl for F on fluoride powders, which tests only an order. Over 14 cases, the path's highest point over the free reagent in r²SCAN+rVV10 put 16 of 22 like pairs (73%) in the measured order, where the mark was 75% and chance gives 50%. No other reagent or sort of surface was tested. Si(CH₃)₄, which doesn't react, lay above SiCl₄ on 5 of the 5 fluorides that have both values, where the mark was 5 of 6. No single step's measured barrier was found. RPBE has no dispersion term, so can put a state that dispersion binds, as it does a large adsorbed molecule, far too high. The methods' agreement is therefore also counted without it. A search with twice the effort and another seed led DFT to a highest saddle or a product over 0.1 eV lower in 8 of 28 repeated cases (by up to 1.19 eV), and to another sort of outcome in 3. On bare oxides alone, it found a lower one in 4 of 7. "], "members": [{"member": "C", "note": "F* + CCl₄ → Cl* + CFCl₃. C goes to a terminal F of the same Hf atom. On its way CCl₃ is held as a cation, with a Bader charge of +0.8. The whole face can rebuild to a lower form. The gap all but closes on the way. Its path's highest saddle is another motion's."}, {"member": "Ge", "note": "F* + GeCl₄ → Cl* + GeFCl₃. Ge goes to a terminal F of the same Hf atom. In r²SCAN+rVV10 this path's own products lie 0.3 eV above the saddle. The whole face can rebuild to a lower form. Its starting surface lies 0.2 eV above its lowest form. Its own record lists a doubt. It counts from the gas bound at another site.", "r²SCAN+rVV10": 1.08, "HSE06-D3(BJ)": 1.14, "rev-vdW-DF2": 0.93, "RPBE": 1.0, "ωB97M-V": 1.1}, {"member": "Si", "note": "F* + SiCl₄ → Cl* + SiFCl₃. Si goes to a terminal F of the same Hf atom. The whole face can rebuild to a lower form. Its starting surface lies 0.2 eV above its lowest form. Its own record lists a doubt. It counts from the gas bound at another site.", "r²SCAN+rVV10": 0.88, "HSE06-D3(BJ)": 1.05, "rev-vdW-DF2": 0.9, "RPBE": 1.06, "ωB97M-V": 0.95}, {"member": "Sn", "note": "F* + SnCl₄ → Cl* + SnFCl₃. Sn goes to a terminal F of the same Hf atom. The Sn–F bond is already made at the path's start, and its forming may have a barrier. In r²SCAN+rVV10 this path's own products lie 1.0 eV above the saddle. No path was converged up to one of its minima, so a higher saddle may lie there. The whole face can rebuild to a lower form. Its starting surface lies 0.2 eV above its lowest form. Its own record lists a doubt. It counts from the gas bound at another site. In the adsorbed complex one of the surface's F atoms, F82, has also moved 2.9 Å and left Hf64 for the Sn. Cl99 bridges Hf64 and Hf74 in its place, with its Sn–Cl bond 12% longer than in the gas. ", "r²SCAN+rVV10": 2.09, "HSE06-D3(BJ)": 2.01, "rev-vdW-DF2": 1.55, "RPBE": 1.15, "ωB97M-V": 1.99}, {"member": "Ti", "note": "F* + TiCl₄ → Cl* + TiFCl₃. Ti goes to a terminal F of the same Hf atom. The Ti–F bond is already made at the path's start, and its forming may have a barrier. In r²SCAN+rVV10 this path's own products lie 0.7 eV above the saddle. No path was converged up to one of its minima, so a higher saddle may lie there. The whole face can rebuild to a lower form. Its starting surface lies 0.2 eV above its lowest form. Its own record lists a doubt. It counts from the gas bound at another site. In the adsorbed complex one of the surface's F atoms, F82, has also moved 2.9 Å and left Hf64 for the Ti. Cl99 bridges Hf64 and Hf74 in its place, with its Ti–Cl bond 16% longer than in the gas. ", "r²SCAN+rVV10": 1.68, "HSE06-D3(BJ)": 1.7, "rev-vdW-DF2": 1.19, "RPBE": 0.76, "ωB97M-V": 1.62}], "agreement": {"margin": 0.03, "all methods but RPBE": {"on_each_member's_sign": {"agree": 4, "disagree": 0}, "on_each_pair's_order": {"agree": 5, "disagree": 0, "too_close_to_tell": 1}}, "all methods": {"on_each_member's_sign": {"agree": 4, "disagree": 0}, "on_each_pair's_order": {"agree": 3, "disagree": 3}}, "HSE06-D3(BJ) against r²SCAN+rVV10": {"on_each_member's_sign": {"agree": 4, "disagree": 0}, "on_each_pair's_order": {"agree": 6, "disagree": 0}, "mean_difference": 0.0425, "mean_absolute_difference_as_percent_of_the_mean_size": 5.8, "mean_absolute_difference_in_changes_between_members_as_percent_of_their_mean_size": 18.7}, "rev-vdW-DF2 against r²SCAN+rVV10": {"on_each_member's_sign": {"agree": 4, "disagree": 0}, "on_each_pair's_order": {"agree": 5, "disagree": 0, "too_close_to_tell": 1}, "mean_difference": -0.29, "mean_absolute_difference_as_percent_of_the_mean_size": 20.9, "mean_absolute_difference_in_changes_between_members_as_percent_of_their_mean_size": 47.8}, "ωB97M-V against r²SCAN+rVV10": {"on_each_member's_sign": {"agree": 4, "disagree": 0}, "on_each_pair's_order": {"agree": 6, "disagree": 0}, "mean_difference": -0.0175, "mean_absolute_difference_as_percent_of_the_mean_size": 4.4, "mean_absolute_difference_in_changes_between_members_as_percent_of_their_mean_size": 13.9}, "RPBE against r²SCAN+rVV10": {"on_each_member's_sign": {"agree": 4, "disagree": 0}, "on_each_pair's_order": {"agree": 3, "disagree": 3}, "mean_difference": -0.44, "mean_absolute_difference_as_percent_of_the_mean_size": 37.0, "mean_absolute_difference_in_changes_between_members_as_percent_of_their_mean_size": 99.3}}}, {"quantity": "the saddle's energy from the gas, in eV", "methods_and_checks": ["A model of a step in thermal atomic layer etching. Materials and reagents are varied systematically, so this pair needn't be a known or workable etch. A star marks what is bound to the surface. Each gas is the one written molecule, though some would condense or form dimers, as those of Al and Ga do strongly. Plane-wave PAW DFT on slabs in the DFT code, with no zero-point terms. A learned potential proposed the structures, r²SCAN+rVV10 converged them, and any other method is a single point on those. This sort missed our check against the temperatures at which chlorosilanes begin to exchange Cl for F on fluoride powders, which tests only an order. Over 14 cases, the path's highest point over the free reagent in r²SCAN+rVV10 put 16 of 22 like pairs (73%) in the measured order, where the mark was 75% and chance gives 50%. No other reagent or sort of surface was tested. Si(CH₃)₄, which doesn't react, lay above SiCl₄ on 5 of the 5 fluorides that have both values, where the mark was 5 of 6. No single step's measured barrier was found. RPBE has no dispersion term, so can put a state that dispersion binds, as it does a large adsorbed molecule, far too high. The methods' agreement is therefore also counted without it. A search with twice the effort and another seed led DFT to a highest saddle or a product over 0.1 eV lower in 8 of 28 repeated cases (by up to 1.19 eV), and to another sort of outcome in 3. On bare oxides alone, it found a lower one in 4 of 7. "], "members": [{"member": "C", "note": "F* + CCl₄ → Cl* + CFCl₃. C goes to a terminal F of the same Hf atom. On its way CCl₃ is held as a cation, with a Bader charge of +0.8. The whole face can rebuild to a lower form. The gap all but closes on the way. Its path's highest saddle is another motion's."}, {"member": "Ge", "note": "F* + GeCl₄ → Cl* + GeFCl₃. Ge goes to a terminal F of the same Hf atom. In r²SCAN+rVV10 this path's own products lie 0.3 eV above the saddle. The whole face can rebuild to a lower form. Its starting surface lies 0.2 eV above its lowest form. Its own record lists a doubt.", "r²SCAN+rVV10": 0.03, "HSE06-D3(BJ)": 0.05, "rev-vdW-DF2": 0.23, "RPBE": 1.0, "ωB97M-V": 0.04}, {"member": "Si", "note": "F* + SiCl₄ → Cl* + SiFCl₃. Si goes to a terminal F of the same Hf atom. The whole face can rebuild to a lower form. Its starting surface lies 0.2 eV above its lowest form. Its own record lists a doubt.", "r²SCAN+rVV10": 0.13, "HSE06-D3(BJ)": 0.12, "rev-vdW-DF2": 0.3, "RPBE": 1.06, "ωB97M-V": 0.12}, {"member": "Sn", "note": "F* + SnCl₄ → Cl* + SnFCl₃. Sn goes to a terminal F of the same Hf atom. The Sn–F bond is already made at the path's start, and its forming may have a barrier. In r²SCAN+rVV10 this path's own products lie 1.0 eV above the saddle. No path was converged up to one of its minima, so a higher saddle may lie there. The whole face can rebuild to a lower form. Its starting surface lies 0.2 eV above its lowest form. Its own record lists a doubt.", "r²SCAN+rVV10": -0.48, "HSE06-D3(BJ)": -0.35, "rev-vdW-DF2": -0.06, "RPBE": 1.15, "ωB97M-V": -0.44}, {"member": "Ti", "note": "No reliable value was found."}], "agreement": {"margin": 0.03, "all methods but RPBE": {"on_each_member's_sign": {"agree": 2, "disagree": 0, "too_close_to_tell": 1}, "on_each_pair's_order": {"agree": 3, "disagree": 0}}, "all methods": {"on_each_member's_sign": {"agree": 1, "disagree": 1, "too_close_to_tell": 1}, "on_each_pair's_order": {"agree": 1, "disagree": 2}}, "HSE06-D3(BJ) against r²SCAN+rVV10": {"on_each_member's_sign": {"agree": 2, "disagree": 0, "too_close_to_tell": 1}, "on_each_pair's_order": {"agree": 3, "disagree": 0}, "mean_difference": 0.0467, "mean_absolute_difference_as_percent_of_the_mean_size": 25.0, "mean_absolute_difference_in_changes_between_members_as_percent_of_their_mean_size": 23.0}, "rev-vdW-DF2 against r²SCAN+rVV10": {"on_each_member's_sign": {"agree": 2, "disagree": 0, "too_close_to_tell": 1}, "on_each_pair's_order": {"agree": 3, "disagree": 0}, "mean_difference": 0.263, "mean_absolute_difference_as_percent_of_the_mean_size": 123.4, "mean_absolute_difference_in_changes_between_members_as_percent_of_their_mean_size": 41.0}, "ωB97M-V against r²SCAN+rVV10": {"on_each_member's_sign": {"agree": 2, "disagree": 0, "too_close_to_tell": 1}, "on_each_pair's_order": {"agree": 3, "disagree": 0}, "mean_difference": 0.0133, "mean_absolute_difference_as_percent_of_the_mean_size": 9.4, "mean_absolute_difference_in_changes_between_members_as_percent_of_their_mean_size": 8.2}, "RPBE against r²SCAN+rVV10": {"on_each_member's_sign": {"agree": 1, "disagree": 1, "too_close_to_tell": 1}, "on_each_pair's_order": {"agree": 1, "disagree": 2}, "mean_difference": 1.18, "mean_absolute_difference_as_percent_of_the_mean_size": 551.6, "mean_absolute_difference_in_changes_between_members_as_percent_of_their_mean_size": 114.8}}}, {"quantity": "the adsorption energy, in eV", "methods_and_checks": ["A model of a step in thermal atomic layer etching. Materials and reagents are varied systematically, so this pair needn't be a known or workable etch. A star marks what is bound to the surface. Each gas is the one written molecule, though some would condense or form dimers, as those of Al and Ga do strongly. Plane-wave PAW DFT on slabs in the DFT code, with no zero-point terms. A learned potential proposed the structures, r²SCAN+rVV10 converged them, and any other method is a single point on those. This sort missed our check against the temperatures at which chlorosilanes begin to exchange Cl for F on fluoride powders, which tests only an order. Over 14 cases, the path's highest point over the free reagent in r²SCAN+rVV10 put 16 of 22 like pairs (73%) in the measured order, where the mark was 75% and chance gives 50%. No other reagent or sort of surface was tested. Si(CH₃)₄, which doesn't react, lay above SiCl₄ on 5 of the 5 fluorides that have both values, where the mark was 5 of 6. No single step's measured barrier was found. RPBE has no dispersion term, so can put a state that dispersion binds, as it does a large adsorbed molecule, far too high. The methods' agreement is therefore also counted without it. A search with twice the effort and another seed led DFT to a highest saddle or a product over 0.1 eV lower in 8 of 28 repeated cases (by up to 1.19 eV), and to another sort of outcome in 3. On bare oxides alone, it found a lower one in 4 of 7. "], "members": [{"member": "C", "note": "F* + CCl₄ → Cl* + CFCl₃. The whole face can rebuild to a lower form. Its starting surface lies 0.2 eV above its lowest form. The gap all but closes on the way. Its own record lists a doubt.", "r²SCAN+rVV10": -0.78, "HSE06-D3(BJ)": -0.85, "rev-vdW-DF2": -0.6, "RPBE": 0.37}, {"member": "Ge", "note": "F* + GeCl₄ → Cl* + GeFCl₃. The whole face can rebuild to a lower form. Its starting surface lies 0.2 eV above its lowest form. Its own record lists a doubt.", "r²SCAN+rVV10": -0.76, "HSE06-D3(BJ)": -0.83, "rev-vdW-DF2": -0.56, "RPBE": 0.36, "ωB97M-V": -0.78}, {"member": "Si", "note": "F* + SiCl₄ → Cl* + SiFCl₃. The whole face can rebuild to a lower form. Its starting surface lies 0.2 eV above its lowest form. Its own record lists a doubt.", "r²SCAN+rVV10": -0.76, "HSE06-D3(BJ)": -0.94, "rev-vdW-DF2": -0.6, "RPBE": 0.33, "ωB97M-V": -0.83}, {"member": "Sn", "note": "F* + SnCl₄ → Cl* + SnFCl₃. The gas is bound as an adduct, by its Sn to the surface's F. The whole face can rebuild to a lower form. Its starting surface lies 0.2 eV above its lowest form. Its own record lists a doubt. In the adsorbed complex one of the surface's F atoms, F82, has also moved 2.9 Å and left Hf64 for the Sn. Cl99 bridges Hf64 and Hf74 in its place, with its Sn–Cl bond 12% longer than in the gas. ", "r²SCAN+rVV10": -1.52, "HSE06-D3(BJ)": -1.44, "rev-vdW-DF2": -0.96, "RPBE": 0.58, "ωB97M-V": -1.41}, {"member": "Ti", "note": "F* + TiCl₄ → Cl* + TiFCl₃. The gas is bound as an adduct, by its Ti to the surface's F. The whole face can rebuild to a lower form. Its starting surface lies 0.2 eV above its lowest form. Its own record lists a doubt. In the adsorbed complex one of the surface's F atoms, F82, has also moved 2.9 Å and left Hf64 for the Ti. Cl99 bridges Hf64 and Hf74 in its place, with its Ti–Cl bond 16% longer than in the gas. ", "r²SCAN+rVV10": -1.65, "HSE06-D3(BJ)": -1.7, "rev-vdW-DF2": -1.14, "RPBE": 0.4, "ωB97M-V": -1.64}], "agreement": {"margin": 0.03, "all methods but RPBE": {"on_each_member's_sign": {"agree": 5, "disagree": 0}, "on_each_pair's_order": {"agree": 7, "disagree": 0, "too_close_to_tell": 3}}, "all methods": {"on_each_member's_sign": {"agree": 0, "disagree": 5}, "on_each_pair's_order": {"agree": 1, "disagree": 5, "too_close_to_tell": 4}}, "HSE06-D3(BJ) against r²SCAN+rVV10": {"on_each_member's_sign": {"agree": 5, "disagree": 0}, "on_each_pair's_order": {"agree": 7, "disagree": 0, "too_close_to_tell": 3}, "mean_difference": -0.058, "mean_absolute_difference_as_percent_of_the_mean_size": 8.2, "mean_absolute_difference_in_changes_between_members_as_percent_of_their_mean_size": 21.3}, "rev-vdW-DF2 against r²SCAN+rVV10": {"on_each_member's_sign": {"agree": 5, "disagree": 0}, "on_each_pair's_order": {"agree": 7, "disagree": 0, "too_close_to_tell": 3}, "mean_difference": 0.322, "mean_absolute_difference_as_percent_of_the_mean_size": 29.4, "mean_absolute_difference_in_changes_between_members_as_percent_of_their_mean_size": 44.5}, "ωB97M-V against r²SCAN+rVV10": {"on_each_member's_sign": {"agree": 4, "disagree": 0}, "on_each_pair's_order": {"agree": 5, "disagree": 0, "too_close_to_tell": 1}, "mean_difference": 0.0075, "mean_absolute_difference_as_percent_of_the_mean_size": 4.5, "mean_absolute_difference_in_changes_between_members_as_percent_of_their_mean_size": 16.6}, "RPBE against r²SCAN+rVV10": {"on_each_member's_sign": {"agree": 0, "disagree": 5}, "on_each_pair's_order": {"agree": 1, "disagree": 5, "too_close_to_tell": 4}, "mean_difference": 1.5, "mean_absolute_difference_as_percent_of_the_mean_size": 137.3, "mean_absolute_difference_in_changes_between_members_as_percent_of_their_mean_size": 116.1}}}, {"quantity": "the reaction energy, in eV", "methods_and_checks": ["A model of a step in thermal atomic layer etching. Materials and reagents are varied systematically, so this pair needn't be a known or workable etch. A star marks what is bound to the surface. Each gas is the one written molecule, though some would condense or form dimers, as those of Al and Ga do strongly. Plane-wave PAW DFT on slabs in the DFT code, with no zero-point terms. A learned potential proposed the structures, r²SCAN+rVV10 converged them, and any other method is a single point on those. This sort missed our check against the temperatures at which chlorosilanes begin to exchange Cl for F on fluoride powders, which tests only an order. Over 14 cases, the path's highest point over the free reagent in r²SCAN+rVV10 put 16 of 22 like pairs (73%) in the measured order, where the mark was 75% and chance gives 50%. No other reagent or sort of surface was tested. Si(CH₃)₄, which doesn't react, lay above SiCl₄ on 5 of the 5 fluorides that have both values, where the mark was 5 of 6. No single step's measured barrier was found. RPBE has no dispersion term, so can put a state that dispersion binds, as it does a large adsorbed molecule, far too high. The methods' agreement is therefore also counted without it. A search with twice the effort and another seed led DFT to a highest saddle or a product over 0.1 eV lower in 8 of 28 repeated cases (by up to 1.19 eV), and to another sort of outcome in 3. On bare oxides alone, it found a lower one in 4 of 7. "], "members": [{"member": "C", "note": "F* + CCl₄ → Cl* + CFCl₃. The whole face can rebuild to a lower form. The gap all but closes on the way. The surfaces before and after are each in the lowest form that was found with the ligand on that atom, and not the path's own. Any moves count from a rebuilt surface, 0.21 eV below the prepared one in r²SCAN+rVV10, in which the Hf atom has 5 F and 1 O as neighbours. An O and an F beside that atom have traded sites. Its own record lists a doubt.", "r²SCAN+rVV10": -0.06, "rev-vdW-DF2": 0.01, "RPBE": 0.05, "HSE06-D3(BJ)": -0.15, "ωB97M-V": -0.03}, {"member": "Ge", "note": "F* + GeCl₄ → Cl* + GeFCl₃. The whole face can rebuild to a lower form. The surfaces before and after are each in the lowest form that was found with the ligand on that atom, and not the path's own. Any moves count from a rebuilt surface, 0.21 eV below the prepared one in r²SCAN+rVV10, in which the Hf atom has 5 F and 1 O as neighbours. An O and an F beside that atom have traded sites. Its own record lists a doubt.", "r²SCAN+rVV10": 0.27, "rev-vdW-DF2": 0.3, "RPBE": 0.36, "HSE06-D3(BJ)": 0.21, "ωB97M-V": 0.28}, {"member": "Si", "note": "F* + SiCl₄ → Cl* + SiFCl₃. The whole face can rebuild to a lower form. The surfaces before and after are each in the lowest form that was found with the ligand on that atom, and not the path's own. Any moves count from a rebuilt surface, 0.21 eV below the prepared one in r²SCAN+rVV10, in which the Hf atom has 5 F and 1 O as neighbours. An O and an F beside that atom have traded sites. Its own record lists a doubt.", "r²SCAN+rVV10": -0.34, "rev-vdW-DF2": -0.3, "RPBE": -0.19, "HSE06-D3(BJ)": -0.4, "ωB97M-V": -0.34}, {"member": "Sn", "note": "F* + SnCl₄ → Cl* + SnFCl₃. The whole face can rebuild to a lower form. The surfaces before and after are each in the lowest form that was found with the ligand on that atom, and not the path's own. Any moves count from a rebuilt surface, 0.21 eV below the prepared one in r²SCAN+rVV10, in which the Hf atom has 5 F and 1 O as neighbours. An O and an F beside that atom have traded sites. Its own record lists a doubt.", "r²SCAN+rVV10": 0.52, "rev-vdW-DF2": 0.51, "RPBE": 0.57, "HSE06-D3(BJ)": 0.46, "ωB97M-V": 0.54}, {"member": "Ti", "note": "F* + TiCl₄ → Cl* + TiFCl₃. The whole face can rebuild to a lower form. The surfaces before and after are each in the lowest form that was found with the ligand on that atom, and not the path's own. Any moves count from a rebuilt surface, 0.21 eV below the prepared one in r²SCAN+rVV10, in which the Hf atom has 5 F and 1 O as neighbours. An O and an F beside that atom have traded sites. Its own record lists a doubt.", "r²SCAN+rVV10": -0.01, "rev-vdW-DF2": -0.03, "RPBE": 0.02, "HSE06-D3(BJ)": -0.11, "ωB97M-V": -0.06}], "agreement": {"margin": 0.03, "all methods but RPBE": {"on_each_member's_sign": {"agree": 3, "disagree": 0, "too_close_to_tell": 2}, "on_each_pair's_order": {"agree": 9, "disagree": 1}}, "all methods": {"on_each_member's_sign": {"agree": 3, "disagree": 1, "too_close_to_tell": 1}, "on_each_pair's_order": {"agree": 9, "disagree": 1}}, "rev-vdW-DF2 against r²SCAN+rVV10": {"on_each_member's_sign": {"agree": 3, "disagree": 0, "too_close_to_tell": 2}, "on_each_pair's_order": {"agree": 9, "disagree": 1}, "mean_difference": 0.022, "mean_absolute_difference_as_percent_of_the_mean_size": 14.2, "mean_absolute_difference_in_changes_between_members_as_percent_of_their_mean_size": 11.2}, "HSE06-D3(BJ) against r²SCAN+rVV10": {"on_each_member's_sign": {"agree": 4, "disagree": 0, "too_close_to_tell": 1}, "on_each_pair's_order": {"agree": 10, "disagree": 0}, "mean_difference": -0.074, "mean_absolute_difference_as_percent_of_the_mean_size": 30.8, "mean_absolute_difference_in_changes_between_members_as_percent_of_their_mean_size": 5.4}, "ωB97M-V against r²SCAN+rVV10": {"on_each_member's_sign": {"agree": 3, "disagree": 0, "too_close_to_tell": 2}, "on_each_pair's_order": {"agree": 9, "disagree": 0, "too_close_to_tell": 1}, "mean_difference": 0.002, "mean_absolute_difference_as_percent_of_the_mean_size": 9.2, "mean_absolute_difference_in_changes_between_members_as_percent_of_their_mean_size": 8.8}, "RPBE against r²SCAN+rVV10": {"on_each_member's_sign": {"agree": 3, "disagree": 1, "too_close_to_tell": 1}, "on_each_pair's_order": {"agree": 9, "disagree": 0, "too_close_to_tell": 1}, "mean_difference": 0.086, "mean_absolute_difference_as_percent_of_the_mean_size": 35.8, "mean_absolute_difference_in_changes_between_members_as_percent_of_their_mean_size": 14.6}}}]}